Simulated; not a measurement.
{"molecule": "YCl2(NCO)", "what": "The cross section and rate for the ionisation of dichloro(isocyanato)yttrium by electrons, with its polarisability, in the gas", "formula": "CCl2NOY", "ligands": {"NCO": "isocyanato"}, "about": "Each species is calculated as one molecule in vacuum, in its lowest form found. Molecules are chosen to fill series, and some have never been made.", "series": ["The ions of MCl2(NCO), in the gas", "The ions of YCl2X, in the gas", "The ions of YCl₃₋ₙ(NCO)ₙ, in the gas"], "method": {"structure": "The lowest form found of the neutral, a singlet, from starts that the learned potential OrbMol-v2 proposed. It was relaxed in ωB97X-D3(BJ), in PySCF.", "cross_section": "The binary-encounter-Bethe (BEB) model of Kim and Rudd (Phys. Rev. A 50, 3954), a formula with no fitted constant, on the binding and kinetic energies of Hartree–Fock orbitals from PySCF 2.15.1. Those are in def2-TZVP. The level with the largest share (98%) of the orbital that ωB97X-D3(BJ)'s ion lacks is moved to ωB97M-V's vertical ionisation energy, as is any that lies above that, and the others keep Hartree–Fock's energies, which are often too deep. The rates depend strongly on those levels, so they're rougher than the peak. It's the total over all the ions that a collision gives, but leaves out excitation followed by autoionisation. Orbitals of like energies are listed together. Atoms beyond Ne have that basis uncontracted, and SBKJC core potentials, after Huo and Kim (Chem. Phys. Lett. 319, 576). Ionisation from those cores is left out.", "on_G₀W₀'s_levels": "The same sum, on ωB97X-D3(BJ)'s orbitals in that basis, with their binding energies from PySCF's G₀W₀ (density-fitted, by analytic continuation), and with no level moved. Each estimates a band of the photoelectron spectrum, without spin–orbit coupling, though beyond about 20 eV a real band often breaks up into satellites. Levels that DFT puts deeper than 40 eV only keep DFT's energies, and are marked so. A level's make-up is Löwdin's, in the free atoms' orbitals.", "dipole_and_polarisability": "ωB97M-V without its VV10 term, in PySCF, with all electrons in x2c-TZVPPall and diffuse functions. The polarisability is the electronic part alone, from the dipole in small static fields."}, "checks_against_measurements": ["On 1 measured peak cross section of a transition metal's compound, BEB on Hartree–Fock's levels is off by 0.30 Å² (2.0%), but that is too few to judge. BEB on G₀W₀'s levels is off by 9.7%.", "The rates, and the cross sections away from the peak, aren't checked.", "On 23 measured first photoelectron bands of transition metals' compounds (mostly closed shells), G₀W₀ is off by a mean of 0.25 eV (2.6%) and at most 0.7 eV, which passes the limit of 5% that was set beforehand. Their deeper levels aren't checked.", "On 16 measured polarisabilities (of hydrides, halides, three metallocenes and OsO4), ωB97M-V is off by a mean of 0.31 Å³ (3.6%), which passes the limit of 6% that was set beforehand, as do its trends. It had no case like this one, so this counts as unchecked."], "vertical_ionisation_energy_eV": {"ωB97M-V": 10.92, "PBE0-D3(BJ)": 10.56, "r²SCAN-D4": 10.22, "B2GP-PLYP-D3(BJ)": 11.04, "CCSD(T)": 10.98}, "Hartree–Fock_orbitals_[binding_eV,kinetic_eV,electrons]": [[12.0, 45.9, 2, "moved to the ionisation energy"], [12.1, 47.2, 2], [12.6, 22.9, 6], [12.7, 21.6, 2], [13.3, 26.3, 2], [13.7, 24.0, 2], [17.4, 46.6, 4], [18.0, 54.5, 2], [20.0, 69.8, 2], [28.6, 16.2, 4], [33.1, 59.2, 2], [37.6, 35.7, 6], [39.7, 74.9, 2], [62.7, 24.4, 2], [310.0, 435.9, 2], [423.5, 601.8, 2], [560.6, 794.4, 2]], "BEB_cross_section_Å²": {"12 eV": 0.0919, "15 eV": 1.62, "20 eV": 4.74, "30 eV": 9.08, "50 eV": 12.8, "70 eV": 13.7, "100 eV": 13.5, "200 eV": 10.9, "500 eV": 6.49, "1000 eV": 3.96}, "its_peak": {"eV": 78, "Å²": 13.8}, "BEB_rate_coefficient_for_Maxwellian_electrons_m³_per_s": {"kT = 2 eV": {"value": 2e-16, "with_the_methods'_highest_and_lowest_ionisation_energies": [2e-16, 2.3e-16]}, "kT = 3 eV": {"value": 2.1e-15, "with_the_methods'_highest_and_lowest_ionisation_energies": [2.1e-15, 2.3e-15]}, "kT = 5 eV": {"value": 1.6e-14, "with_the_methods'_highest_and_lowest_ionisation_energies": [1.6e-14, 1.7e-14]}, "kT = 10 eV": {"value": 9e-14, "with_the_methods'_highest_and_lowest_ionisation_energies": [9e-14, 9.2e-14]}}, "on_G₀W₀'s_levels": {"G₀W₀_levels_[binding_eV,kinetic_eV,electrons,make-up]": [[11.2, 50.0, 4, "54% N 2p, 34% O 2p"], [11.9, 23.1, 6, "93% Cl 3p"], [12.1, 21.9, 2, "88% Cl 3p"], [12.5, 26.6, 2, "81% Cl 3p"], [12.8, 24.2, 2, "86% Cl 3p"], [15.8, 46.9, 4, "40% O 2p, 34% C 2p"], [15.8, 53.8, 2, "43% N 2p, 21% O 2p"], [17.5, 70.4, 2, "54% O 2p, 20% O 2s"], [24.1, 16.1, 4, "89% Cl 3s"], [28.2, 61.1, 2, "42% N 2s, 26% C 2p"], [33.8, 75.9, 2, "55% O 2s"], [34.2, 35.8, 6, "96% Y 4p"], [55.6, 24.5, 2, "98% Y 4s", "DFT's"], [283.2, 435.2, 2, "99% C 1s", "DFT's"], [392.2, 601.3, 2, "100% N 1s", "DFT's"], [524.1, 793.7, 2, "100% O 1s", "DFT's"]], "BEB_cross_section_Å²": {"12 eV": 0.147, "15 eV": 2.24, "20 eV": 5.87, "30 eV": 10.7, "50 eV": 14.7, "70 eV": 15.6, "100 eV": 15.2, "200 eV": 12.1, "500 eV": 7.16, "1000 eV": 4.35}, "its_peak": {"eV": 75, "Å²": 15.6}, "BEB_rate_coefficient_for_Maxwellian_electrons_m³_per_s": {"kT = 2 eV": 2.9e-16, "kT = 3 eV": 2.8e-15, "kT = 5 eV": 2e-14, "kT = 10 eV": 1.1e-13}, "agreement": "Its first level, at 11.12 eV, is 2% above ωB97M-V's vertical ionisation energy. Its peak is 13% above that on Hartree–Fock's levels, and its rate at kT = 3 eV is 32% above theirs."}, "in_ωB97M-V": {"dipole_moment_D": 0.72, "mean_polarisability_Å³": 13.0}, "atoms_in_ωB97X-D3(BJ)_Å": "Y 0.000 0.000 0.000; Cl 0.754 -2.320 -0.061; Cl 1.471 1.829 -0.664; O -4.217 0.930 1.283; C -3.123 0.688 0.955; N -1.994 0.439 0.616", "run_times": ["ωB97X-D3(BJ) relaxations of a neutral species, with its vibrations, and its single points in four functionals and with spin–orbit coupling, and its ions at that structure, its Hartree–Fock orbitals and its dipole in small fields, in PySCF (6 atoms): 410 s on 8 vCPUs (AMD EPYC).", "ωB97X-D3(BJ) single points of a neutral and its cation, with the neutral's Hartree–Fock orbitals and G0W0 levels, in PySCF (6 atoms): 84 s on 4 vCPUs (AMD EPYC)."]}